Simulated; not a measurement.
{"formula": "Ba2YNbO6", "space_group": "Fm-3m", "property": "surface energy and band edges", "of": {"face": "(1 0 0)", "terminations": ["O, with 2 Ba at 0.12 Å beneath it as cut", "YNbO4, with O at 2.00 Å beneath it as cut"]}, "method": {"name": "r²SCAN on a slab, with HSE06 for the band edges that are marked so", "program": "dft", "known_error": "In our tests on ten faces, ionisation energies were on average 0.4 eV off in HSE06 and 0.8 in r²SCAN, and up to 1.1 and 1.7 too low (MgO), and seven faces' affinities 0.3 and 0.4 eV off on average, and up to 0.9 and 1.2; the surface energy is untested."}, "notes": ["The band edges are the crystal's own, and leave out the face's states in the gap, which either side may hold.", "The cut breaks 22.4 Ba–O (2.99 Å), 2.8 Nb–O (2.00 Å) and 2.8 Y–O (2.23 Å) bonds per nm², for the two new faces together.", "The slab's two sides differ, so its energy and stress are their means, and any pair of numbers is in the order of the terminations.", "The slab is bare and stoichiometric. A learned potential (PET-OMat) chose its cut and starting positions, from which r²SCAN relaxed it, with its middle held. A reconstruction may have been missed.", "The remaining notes are on the crystal's structure and ground state.", "In a wide-gap oxide of Ti, V, Nb, Ta, Mo or W, the gap in r²SCAN is typically 0 to 15% below the measured edge of absorption, by our tests."], "caution": "Some of these results are doubtful; see the notes after them.", "structure": {"cell": {"a": 8.46}, "sites": [["Ba", "8c", 0.25, 0.25, 0.25], ["Y", "4a", 0, 0, 0], ["Nb", "4b", 0.5, 0.5, 0.5], ["O", "24e", 0.2641, 0, 0]], "relaxed_in": "r²SCAN", "starting_structure": "a measured one from the Crystallography Open Database", "slab": {"atoms": 50, "thickness_A": 21.1, "surface_cell": {"a": 5.98, "b": 5.98, "gamma": 90.0}}}, "values": {"mean_surface_energy_J_per_m2": 1.08, "ionisation_energy_eV": [4.3, 5.47], "electron_affinity_eV": [0.77, 1.94], "ionisation_energy_hse06_eV": [4.95, 6.1], "electron_affinity_hse06_eV": [0.45, 1.59], "filled_surface_states_above_valence_top_eV": 0.64, "empty_surface_states_below_conduction_bottom_eV": 0.17, "mean_tensile_surface_stress_averaged_over_directions_N_per_m": 1.6, "outer_atoms_move_out_from_slab_middle_A": [{"O": -0.02}, {"Y": 0.0, "Nb": -0.22, "O": -0.09}]}, "ground_state": {"method": "r²SCAN", "program": "dft", "energy_above_hull_meV_per_atom": 0, "magnetic_order": "none"}, "notes_on_the_results": {"notes": ["The lowest of the face's empty states lies only 0.94 eV under the lower of the two vacuum levels. If it's on that side, it may reach well outside the face."]}, "run_times": {"this_property": ["The learned potential PET-OMat, first guess at the structure, which DFT may not use (10 atoms): 7 s on 4 vCPUs (AMD EPYC).", "The learned potential PET-OMat, screening and relaxations of candidate slabs, 3 runs (at most 128 atoms): from 94 s (1 face) to 5.0 min (7 faces) on 16 vCPUs, summing to 8.4 min.", "r²SCAN single point, 6 runs (cell with vacuum): from 19 s (50 atoms, 16 k-points) to 55 s (100 atoms, 8 k-points) on 16 vCPUs (AMD EPYC), summing to 2.9 min.", "r²SCAN single point, 7 runs: from 9 s (10 atoms, 96 k-points) to 1.7 min (40 atoms, 6 k-points, cell with vacuum) on 4 vCPUs, summing to 5.9 min.", "r²SCAN relaxation in a fixed cell, 6 runs (cell with vacuum): from 13 s (30 atoms, 9 k-points, 5 steps) to 1.8 min (100 atoms, 6 k-points, 11 steps) on 16 vCPUs (AMD EPYC), summing to 4.1 min.", "r²SCAN single point with band energies, 3 runs (cell with vacuum): from 42 s (50 atoms, 16 k-points, bands at 17 k-points) to 2.1 min (100 atoms, 8 k-points, bands at 18 k-points) on 16 vCPUs (AMD EPYC), summing to 3.5 min.", "r²SCAN single point with band energies (10 atoms, 4×4×4 k-mesh, bands at 1 k-point): 6 s on 4 vCPUs (AMD EPYC).", "HSE06 single point (10 atoms, 4×4×4 k-mesh): 6 s on 16 vCPUs (AMD EPYC).", "HSE06 single point, 3 runs (cell with vacuum): from 4.0 min (30 atoms, 9 k-points) to 22 min (60 atoms, 6 k-points) on 16 vCPUs (AMD EPYC), summing to 33 min.", "Together these used 14 vCPU-hours.", "These runs were for 3 cuts of its faces together."]}}